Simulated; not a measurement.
{"formula": "CePrBr5", "space_group": "P2_1/m", "property": "band gap", "method": {"name": "HSE06, without phonons or spin–orbit coupling", "program": "our DFT code", "known_error": "We have no test on such magnets, and in our tests on 44 magnetic insulators of 3d metals HSE06 missed the measured gap by 0.7 eV on average."}, "notes": ["The least direct gap is taken within one spin.", "HSE06's band edges were sought on its k-mesh, at points where the ground state's bands lie at or near their edges, and where its own levels pointed to a narrower gap. So a place that symmetry doesn't fix is usually taken from those bands, and is only rough.", "Real 4f levels can lie within the gap, and absorb light below it.", "Coordinates of k are in the reciprocal axes of the conventional cell.", "The remaining notes are on the crystal's structure and ground state.", "Pr is calculated as trivalent, with its 4f electrons held in the core, so their moment and levels are left out. Its PAW file is pslibrary's, regenerated with an added f projector that was set by agreement with VASP.", "r²SCAN leaves the 4f electron of trivalent Ce at the Fermi level, which can make an insulator a metal. A partly filled 4f shell has several states in r²SCAN, and a calculation can end in one that is up to 0.1 eV per atom above the lowest.", "r²SCAN+rVV10 can choose the wrong magnetic order, or give one to a crystal that really has none."], "caution": "The crystal's structure or ground state is in some doubt; see the notes after the results.", "structure": {"cell": {"a": 7.771, "b": 4.22, "c": 13.369, "beta": 88.79}, "sites": [["Ce", "2e", 0.07, 0.25, 0.158], ["Pr", "2e", 0.5732, 0.25, 0.6613], ["Br", "2e", 0.1729, 0.25, 0.7687], ["Br", "2e", 0.1512, 0.25, 0.3807], ["Br", "2e", 0.4566, 0.25, 0.1774], ["Br", "2e", 0.6515, 0.25, 0.4315], ["Br", "2e", 0.8046, 0.25, 0.9885]], "relaxed_in": "r²SCAN+rVV10", "starting_structure": "a calculated one from the Alexandria database"}, "values": {"band_gap_eV": 0.76, "gap_type": "between opposite spins", "valence_top_at": "near k = (0, 0.28, 0.49)", "conduction_bottom_at": "Γ", "least_direct_gap_eV": 1.26, "least_direct_gap_at": "zone-boundary point k = (0.5, 0, 0.5)"}, "ground_state": {"method": "r²SCAN+rVV10", "program": "our DFT code", "energy_above_hull_meV_per_atom": 1, "band_gap_eV": 0.37, "magnetic_order_without_the_4f_moments_of_Pr": "ferromagnetic", "kind_of_order_is_decided_in_this_method": false}, "notes_on_the_results": {"notes": ["The valence top is in the majority spin, and the conduction bottom in the other.", "The remaining notes are on the crystal's structure and ground state.", "The crystal's strongest bonds, judged by their lengths, formed layers before its relaxation, and now form a three-dimensional network.", "The magnetic order is undecided, since the states that were compared may fill their orbitals differently."]}, "run_times": {"this_property": ["Our DFT code, HSE06 single point with band energies (14 atoms, 18 k-points, bands at 10 k-points, spin-polarised): 7.0 min on 16 vCPUs (AMD EPYC).", "Our DFT code, PBEsol+U single point, 2 runs (14 atoms, 6 k-points, spin-polarised): 20 to 56 s each on 4 vCPUs (Intel Xeon).", "Our DFT code, PBEsol+U search for the lowest filling of the orbitals (14 atoms, 6 k-points, spin-polarised, light settings): 47 s on 4 vCPUs (Intel Xeon).", "Our DFT code, HSE06 single point with band energies, with its SCF unconverged, 2 runs (14 atoms, 18 k-points, bands at 10 k-points, spin-polarised): 1.9 to 3.7 min each on 16 vCPUs (Intel Xeon).", "Together these used 3.5 vCPU-hours."]}}